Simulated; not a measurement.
{"formula": "Mg5In4", "space_group": "I4/mmm", "property": "electric field gradients and quadrupole couplings", "method": {"name": "r²SCAN", "program": "dft", "known_error": "In our tests on 74 crystals, 83 quadrupole couplings of various elements lay typically 10% from the measured ones, and within 25% four times in five, though small ones can be far off."}, "notes": ["The gradients are for atoms at rest. Vzz is the tensor's principal value of largest size. A coupling is the size of eQVzz/h, for the isotope's tabulated quadrupole moment Q (Stone, IAEA, INDC(NDS)-0833, 2021). A site's number counts its element's sites in the structure's order.", "Spin–orbit coupling is left out, which can move the gradients at and beside In. In our tests it moved some heavy elements' by next to nothing, and Bi's in Bi₂Se₃ by over half."], "caution": "Some of these results are doubtful; see the notes after them.", "structure": {"cell": {"a": 9.682, "c": 4.431}, "sites": [["Mg", "2a", 0, 0, 0], ["Mg", "8i", 0.3322, 0, 0], ["In", "8h", 0.3328, 0.3328, 0]], "relaxed_in": "r²SCAN", "starting_structure": "a calculated one from the Alexandria database"}, "values": {"sites": {"Mg1": {"Vzz_1e21_V_per_m2": 0.33, "asymmetry": 0.0, "isotope": "25Mg", "quadrupole_coupling_size_MHz": 1.6, "highest_NQR_line_MHz": 0.48}, "Mg2": {"Vzz_1e21_V_per_m2": -0.27, "asymmetry": 0.33, "isotope": "25Mg", "quadrupole_coupling_size_MHz": 1.28, "highest_NQR_line_MHz": 0.376}, "In": {"Vzz_1e21_V_per_m2": -3.61, "asymmetry": 0.82, "Vzz_axis": "along c", "isotope": "115In", "quadrupole_coupling_size_MHz": 67.3, "highest_NQR_line_MHz": 10.6}}}, "ground_state": {"method": "r²SCAN", "program": "dft", "energy_above_hull_meV_per_atom": 41, "magnetic_order": "none"}, "notes_on_the_results": {"notes": ["At In, a coarser mesh of k-points changes the gradient by 7%.", "By Löwdin's projections, In's p orbital along the axis of Vzz holds 0.97 electrons, and the two across it 0.89 each on average. These counts move charge from anions to cations, so they compare only between sites with like neighbours, and to about 0.03 electron. In our tests an imbalance of under 0.2 electron followed the gradient poorly.", "At Mg1 and Mg2, a coarser mesh of k-points may change the gradient by up to a quarter, or by 0.04 × 10²¹ V/m² where it is small.", "Where the asymmetry is near 1, Vzz's sign and axis say little."]}, "run_times": {"this_property": ["r²SCAN single point with electric field gradients, 2 runs (9 atoms): 9 s (1,029 k-points) and 10 s (2,187 k-points) on 16 vCPUs (AMD EPYC).", "r²SCAN single point (9 atoms, 648 k-points): 16 s on 4 vCPUs (AMD EPYC).", "Together these used 6.1 vCPU-minutes."]}}